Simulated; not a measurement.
{"formula": "RbDyO2", "space_group": "R-3m", "property": "point defect", "of": {"defect": "interstitial H"}, "method": {"name": "DD-RSH-CAM supercell at one k-point, with the atoms held where r²SCAN left them after a search in PBEsol, and corrected for its size", "program": "VASP 6.6.1, with our DFT code for the band gap and the permittivities, and pydefect 0.10.1 for the correction", "known_error": "Hydrogen's levels were 0.13 eV from measured ones on average in eight semiconductors, though in wide gaps it came out deep where a shallow state is also seen."}, "notes": ["Charges from +1 to −1 were calculated, in a supercell of 48 atoms whose images lie 9.7 Å apart. There, at one mean-value k-point, away from Γ, VASP relaxed ten defect structures with PBEsol, and then, with r²SCAN, the best at each charge that the defect held. A relaxation stops, often at its first step in the second functional, once it is predicted to gain under 4 meV more in the first or 8 meV in the second, and that gain is counted. One that runs out of steps may have up to 50 meV left. The size correction (after Kumagai and Oba) uses a static permittivity of 10.0 to 17.0 by axis.", "Only its likeliest places were calculated, so a lower one may have been missed. Only the nearest neighbours are listed, so longer bonds may be left out.", "In our tests on nine oxides of Zn, Cd or main-group metals, DD-RSH-CAM's gap was always wider than the measured one, by 0.7 eV on average. So this gap may be too wide, and levels may lie nearer one edge or both than is given.", "The remaining notes are on the crystal's structure and ground state.", "Dy is calculated as trivalent, with its 4f electrons held in the core, so their moment and levels are left out. Its PAW file is pslibrary's, regenerated with an added f projector that was set by agreement with VASP.", "The gap in r²SCAN is usually too narrow, but the 4f levels that are left out, above all Pr's and Tb's, can really lie inside a wide gap, and make the real one narrower still."], "caution": "Some of these results are doubtful; see the notes after them.", "structure": {"cell": {"a": 3.478, "c": 19.527}, "sites": [["Rb", "3a", 0, 0, 0], ["Dy", "3b", 0, 0, 0.5], ["O", "6c", 0, 0, 0.2253]], "relaxed_in": "r²SCAN", "starting_structure": "a measured one from the Crystallography Open Database"}, "values": {"host_band_gap_eV": 6.7, "stable_charges": [1, -1], "transition_levels": [{"charges": "+1/-1", "above_valence_band_eV": 4.85, "below_conduction_band_eV": 1.85}]}, "ground_state": {"method": "r²SCAN", "program": "our DFT code", "energy_above_hull_meV_per_atom": 0, "magnetic_order_without_4f_moments": "none"}, "notes_on_the_results": {"notes": ["VASP then ran DD-RSH-CAM on four of the defect's structures and on the perfect cell, with the atoms held. Those are the states that were stable in r²SCAN or might become so, and the hybrid hasn't tested any other charge. The valence-band top is the perfect cell's highest level, moved by r²SCAN's step from its k-point to the true top, and the gap of 6.7 eV is DD-RSH-CAM's by our DFT code. The 4f electrons of Dy are held in the core, so any band edge, level or trapping that they would bring is left out. DD-RSH-CAM's share of exact exchange falls from 100% at short range to 29% at long range, which is the inverse of the crystal's electronic permittivity, and is half way between at 0.3 Å.", "As the Fermi level rises through the gap, the defect's charge goes from +1 to −1. (+1/−1) lies 4.85 eV above the valence-band top and 1.85 eV below the conduction-band bottom. It takes more than one electron at once (negative U), and there the charge 0 lies 1.23 eV higher.", "Counting from the valence-band top, the study from r²SCAN's energies, in HSE06's gap of 5.1 eV, has (+1/−1) at 3.58 eV. That puts (+1/−1) 1.49 eV below HSE06's conduction-band bottom.", "At a charge of +1, it has 1 O at 0.96 Å. At a charge of −1, it has 1 Dy at 2.00 Å and 3 Rb at 2.33 to 2.36 Å.", "Another form of this crystal is 2 meV per atom lower, so this one may be unstable to a distortion that this supercell can't hold."]}, "run_times": {"this_property": ["Our DFT code, r²SCAN DFPT permittivity and Born charges with their ground state (4 atoms, 196 k-points, 256-point k-mesh for the field's response in a reduced basis, 672-point k-mesh for the sum of the electric susceptibility): 94 s on 4 vCPUs (AMD EPYC).", "Our DFT code, RPA@r²SCAN dielectric matrix at one q-point with its ground state (4 atoms, 16 k-points, 612 empty bands, 150 eV screening cutoff): 4 s on 4 vCPUs (Intel Xeon).", "Our DFT code, DD-RSH-CAM single point (4 atoms, 81 k-points): 8 s on 16 vCPUs (Intel Xeon).", "Our DFT code, DD-RSH-CAM's screened stand-in single point with band energies (4 atoms, 81 k-points, bands at 2 k-points): 13 s on 16 vCPUs (AMD EPYC).", "Our DFT code, r²SCAN single point (4 atoms, 196 k-points): 5 s on 4 vCPUs (AMD EPYC).", "Our DFT code, HSE06 single point with band energies (4 atoms, 81 k-points, bands at 2 k-points): 19 s on 16 vCPUs (AMD EPYC).", "Our DFT code, r²SCAN single point with band energies (4 atoms, 432 k-points, bands at 4 k-points): 7 s on 4 vCPUs (AMD EPYC).", "Our DFT code, r²SCAN DFPT Γ-point phonons, permittivity and Born charges with their ground state (4 atoms, 196 k-points, 256-point k-mesh for the field's response in a reduced basis, 672-point k-mesh for the sum of the electric susceptibility): 99 s on 4 vCPUs (Intel Xeon 6975P-C).", "pydefect, finite-size charge corrections, 16 runs: 2 to 3 s each on 4 vCPUs, summing to 43 s.", "Its runs, timed or not, include those on the perfect crystal, and the semilocal search for the defect's structures."]}}